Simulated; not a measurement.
{"formula": "BaNb2O6", "space_group": "Pbam", "property": "point defect", "of": {"defect": "O vacancy", "site": ["O", "4g", 0.0925, 0.3483, 0]}, "method": {"name": "HSE06 supercell at one k-point, with the atoms held where r²SCAN left them after a search in PBEsol, and corrected for its size", "program": "VASP 6.6.1, with our DFT code for the band gap and the permittivities, and pydefect 0.10.1 for the correction", "known_error": "Seven anion vacancies' levels were 0.5 eV from measured ones on average."}, "notes": ["In such a compound of Nb, HSE06's gap may be too wide as well as too narrow, and the levels' depths err with it.", "The remaining notes are on the crystal's structure and ground state.", "A measured crystal that otherwise matches it is reported with a distortion to a lower symmetry, which the calculated one lacks.", "In a wide-gap oxide of Ti, V, Nb, Ta, Mo or W, the gap in r²SCAN is typically 0 to 15% below the measured edge of absorption, by our tests."], "caution": "Some of these results are doubtful; see the notes after them.", "values": {"host_band_gap_eV": 4.08, "stable_charges": [2, 1, 0], "further_charges_may_be_stable": true, "transition_levels": [{"charges": "+2/+1", "above_valence_band_eV": 3.62, "below_conduction_band_eV": 0.46}, {"charges": "+1/0", "above_valence_band_eV": null, "below_conduction_band_eV": null}]}, "structure": {"cell": {"a": 6.13, "b": 10.47, "c": 3.897}, "sites": [["Ba", "2a", 0, 0, 0], ["Nb", "4h", 0.0447, 0.3483, 0.5], ["O", "4g", 0.0925, 0.3483, 0], ["O", "4h", 0.1136, 0.8048, 0.5], ["O", "4h", 0.1955, 0.5397, 0.5]], "relaxed_in": "r²SCAN", "starting_structure": "a measured one from the Crystallography Open Database"}, "ground_state": {"method": "r²SCAN", "program": "our DFT code", "energy_above_hull_meV_per_atom": 0, "magnetic_order": "none"}, "notes_on_the_results": {"notes": ["Charges from +2 to 0 were calculated, in a supercell of 72 atoms whose images lie 9.9 Å apart. There, at one mean-value k-point, away from Γ, VASP relaxed nine defect structures with PBEsol, and then, with r²SCAN, the best at each charge that the defect held. A relaxation stops, often at its first step in the second functional, once it is predicted to gain under 4 meV more in the first or 8 meV in the second, and that gain is counted. One that runs out of steps may have up to 50 meV left. The size correction (after Kumagai and Oba) uses a static permittivity of 17 to over 200 by axis. Of three sites it is on the one that is lowest at a charge of +2, by 0.15 and 0.18 eV in PBEsol. Its other charges were started only there, and on another site its levels may differ.", "VASP then ran HSE06 on three of the defect's structures and on the perfect cell, with the atoms held. Those are the states that were stable in r²SCAN or might become so, and the hybrid hasn't tested any other charge. The valence-band top is the perfect cell's highest level, moved by r²SCAN's step from its k-point to the true top, and the gap of 4.1 eV is HSE06's by our DFT code.", "As the Fermi level rises through the gap, the defect's charge goes from +2 to +1, then 0. (+2/+1) lies 3.62 eV above the valence-band top and 0.46 eV below the conduction-band bottom. (+1/0) isn't settled: at a charge of 0, a further electron may well be held like the one before it, but this method can't show by how much. It isn't known whether the defect can turn negative.", "Counting from the valence-band top, the study from r²SCAN's energies, in the same gap, has (+2/+1) at 3.52 eV; (+1/0) not settled. That study's energy at a charge of +1 isn't plain r²SCAN's, whose self-interaction tends to spread a carrier. The trapped electron's energy is taken from its orbital, as calculated in the same structure without that carrier. Not all of that study's levels are settled.", "At a charge of +2, its 2 nearest Nb (at first 1.97 Å away) move about 0.15 Å outwards. At a charge of +1, with one unpaired electron and 52% of the atoms' spin on one Nb, its 2 nearest Nb (at first 1.97 Å away) move about 0.1 Å outwards.", "With self-interaction taken out, the study in r²SCAN traps an electron 0.56 eV from the conduction-band bottom, at a charge of +1. Methods can differ by half an eV or more on such a carrier, even on one structure.", "The remaining notes are on the crystal's structure and ground state.", "The crystal's relaxation began in space group P2_1/c with 18 atoms in the primitive cell, and ended within 0.03 Å of the higher symmetry of space group Pbam."]}, "run_times": {"this_property": ["Our DFT code, r²SCAN single point (18 atoms, 36 k-points): 12 s on 4 vCPUs (AMD EPYC).", "Our DFT code, r²SCAN single point (18 atoms, 150 k-points): 9 s on 16 vCPUs (AMD EPYC).", "Our DFT code, HSE06 single point with band energies (18 atoms, 30 k-points, bands at 3 k-points): 81 s on 16 vCPUs (Intel Xeon).", "Our DFT code, r²SCAN single point with band energies (18 atoms, 84 k-points, bands at 4 k-points): 15 s on 4 vCPUs (AMD EPYC).", "Our DFT code, r²SCAN DFPT Γ-point phonons, permittivity and Born charges with their ground state (18 atoms, 36 k-points, 36-point k-mesh for the density and further k-points of its own for the field's response): 37 s on 16 vCPUs (AMD EPYC).", "Our DFT code, r²SCAN DFPT Γ-point phonons with their ground state (18 atoms, 150 k-points): 2.1 min on 16 vCPUs (Intel Xeon).", "pydefect, finite-size charge corrections, 14 runs: 2 to 11 s each on 4 vCPUs, summing to 50 s.", "Its runs, timed or not, include those on the perfect crystal, and the semilocal search for the defect's structures."]}}